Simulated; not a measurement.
{"formula": "NbRuTe2", "space_group": "P2_1/c", "property": "Mössbauer parameters", "of": {"nucleus": "99Ru"}, "method": {"name": "r²SCAN+rVV10", "program": "dft", "known_error": "In our tests its isomer shifts missed 11 measured ones by 0.06 mm/s on average, of a range of 1.9."}, "notes": ["The parameters are for atoms at rest. Velocities are for the γ ray of 89.4 keV. The coupling is eQVzz, for the excited level's tabulated quadrupole moment Q of +231 mb (Stone, IAEA, INDC(NDS)-0833, 2021).", "The isomer shift is against Ru metal, from the density at the nucleus by a straight line that is fitted to the measured shifts of 11 sites. Four of those are complex ions, which we calculated in salts of our own choice. We haven't compared this nucleus's calculated couplings with measured ones.", "Spin–orbit coupling is left out, which can move the gradients at and beside Te. In our tests it moved some heavy elements' by next to nothing, and Bi's in Bi₂Se₃ by over half."], "values": {"sites": {"Ru": {"isomer_shift_mm_per_s": -0.31, "quadrupole_coupling_mm_per_s": 0.58, "Vzz_1e21_V_per_m2": 7.48, "asymmetry": 0.77, "Vzz_axis": "at 46° to its shortest bond (to Ru)"}}}, "structure": {"cell": {"a": 8.324, "b": 6.33, "c": 8.11, "beta": 116.58}, "sites": [["Ru", "4e", 0.1089, 0.1551, 0.0566], ["Nb", "4e", 0.0267, 0.5331, 0.8249], ["Te", "4e", 0.2358, 0.7473, 0.6611], ["Te", "4e", 0.3227, 0.2488, 0.411]], "relaxed_in": "r²SCAN+rVV10", "starting_structure": "a calculated one from the Alexandria database"}, "ground_state": {"method": "r²SCAN+rVV10", "program": "dft", "energy_above_hull_meV_per_atom": 94, "magnetic_order": "none"}, "notes_on_the_results": {"notes": ["By Löwdin's projections, Ru's d orbitals hold 7.39 electrons, and dxy + dx²−y² − (dxz + dyz)/2 − dz² is +0.16, with z along the axis of Vzz. These counts move charge from anions to cations, so they compare only between sites with like neighbours, and to about 0.03 electron. A positive imbalance makes Vzz more positive, but uneven p orbitals, which aren't counted, often outweigh it."]}, "run_times": {"this_property": ["r²SCAN+rVV10 single point with electric field gradients, 2 runs (16 atoms): 13 s (240 k-points) and 32 s (480 k-points) on 16 vCPUs (AMD EPYC).", "r²SCAN+rVV10 single point (16 atoms, 240 k-points): 21 s on 16 vCPUs (AMD EPYC).", "Together these used 18 vCPU-minutes."]}}